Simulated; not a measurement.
{"formula": "EuCd2I6", "space_group": "R-3m", "property": "refractive index and optical absorption", "method": {"name": "r²SCAN+rVV10 by independent particles, moved to HSE06's gap, without excitons, local fields, phonons or spin–orbit coupling", "program": "dft", "known_error": "In our test on PbTe, whose gap spin–orbit coupling nearly closes, this method falsely made it a solar cell of 28% efficiency."}, "notes": ["Spin–orbit coupling, which is left out, may change the gap and this spectrum.", "The onsets share the error of HSE06's gap. In our tests on three rock-salt chalcogenides of divalent europium, HSE06's gap was 1 to 1.5 eV narrower than the measured one, and we have no test on its other compounds.", "Coordinates of k are in the reciprocal axes of the conventional cell.", "The remaining notes are on the crystal's structure and ground state.", "r²SCAN can make the volume of a compound of divalent Eu 5% too small.", "r²SCAN puts europium's filled 4f states too high, so the real gap may be much wider than r²SCAN's.", "The ground state's two gaps alone don't show whether spin–orbit coupling has inverted the bands.", "With spin–orbit coupling a gap in r²SCAN+rVV10 is usually too narrow, unless the bands are inverted, so it needn't be nearer the real one than the gap without.", "r²SCAN+rVV10 can choose the wrong magnetic order, or give one to a crystal that really has none."], "caution": "Some of these results are doubtful; see the notes after them.", "values": {"refractive_index_at_long_wavelengths": 2.06, "electronic_permittivity": 4.25, "refractive_index_at_589_nm": 2.16, "refractive_index_at_589_nm_by_polarisation": {"across c": 2.2, "along c": 2.09}, "birefringence_at_long_wavelengths": 0.057, "birefringence_at_589_nm": 0.104, "abbe_number": null, "onset_of_direct_absorption_at_1_per_μm_eV": 2.36, "onset_above_band_gap_eV": 0.22, "onset_of_direct_absorption_at_10_per_μm_eV": 5.21, "direct_absorption_at_589_nm_per_μm": 0, "efficiency_of_an_ideal_solar_cell_0.5_μm_thick_by_direct_absorption_percent": 13.5}, "structure": {"cell": {"a": 4.347, "c": 62.801}, "sites": [["Eu", "3a", 0, 0, 0], ["Cd", "6c", 0, 0, 0.4461], ["I", "6c", 0, 0, 0.0861], ["I", "6c", 0, 0, 0.1939], ["I", "6c", 0, 0, 0.302]], "relaxed_in": "r²SCAN+rVV10", "starting_structure": "a calculated one, made by putting other elements into a structure from the Materials Project or the Crystallography Open Database and relaxing it with the learned potential PET-OMat"}, "ground_state": {"method": "r²SCAN+rVV10", "program": "dft", "energy_above_hull_meV_per_atom": 20, "magnetic_order": "ferromagnetic", "kind_of_order_is_decided_in_this_method": false}, "notes_on_the_results": {"notes": ["Spin–orbit coupling takes much of r²SCAN+rVV10's gap, so this spectrum, which lacks it, may be far from the real one.", "Every transition is moved up by 1.88 eV, which makes the least direct gap 2.28 eV, as in HSE06. The band gap in HSE06 is 2.15 eV, and without phonons nothing is absorbed between the two.", "The transition across r²SCAN+rVV10's least direct gap, at the zone-boundary point k = (0.5, 0, 0.5), is weak: its Kane energy 2|p|²/m is 0.02 eV, as a mean over polarisations (0.03 across c and 0.00 along c). The first transition at that point whose mean Kane energy is 1 eV or more lies 2.90 eV higher.", "Some polarisation reaches 1 per μm at 2.30 eV, and at 2.42 eV all of them do, a spread of 0.11 eV. By axis, it is first reached at 2.30 eV across c and 2.42 eV along c.", "Up to 9 eV, the mean ε₂, smoothed by 0.1 eV, has peaks of 0.94 at 2.8 eV, 6.3 at 6.3 eV and 6.9 at 7.8 eV.", "The mean index rises by 0.1331 from 656 to 486 nm, for an Abbe number of 8.8, which doesn't count, since the crystal absorbs at or near those wavelengths.", "Sunlight (AM1.5G) offers 11.6 mA/cm² above the band gap of 2.15 eV, of which a film 500 nm thick on a mirror, with no reflection at its front, absorbs 8.0 by direct transitions. With only the radiative loss of a perfect absorber with that gap, a film's efficiency would be 13.5%. That is as uncertain as the absorption near the edge.", "The shift exceeds the gap that it corrects, so the strength of the absorption near the edge is uncertain. Where that absorption is strong, the index is uncertain too, even at long wavelengths. In a magnet one shift for all transitions is crude, and those within an ion's own shell, which colour many such crystals, are missing. Local fields would lower the index and the absorption most for light polarised perpendicular to its layers. In our tests on four layered semiconductors, that index less the one within the layers was 0.2 to 0.6 too high, so a large birefringence may be half the real one, and a small one many times too small or of the wrong sign. If p, d or f levels of I form a band edge, spin–orbit coupling mixes them, which can brighten a weak or forbidden transition, though not one that parity forbids, and can shrink the spread between polarisations. r²SCAN+rVV10 misplaces the f levels of Eu, so the transitions from or to them are unreliable.", "The remaining notes are on the crystal's structure and ground state.", "The magnetic order is undecided, since the lowest states are too close to rank with confidence."]}, "run_times": {"this_property": ["HSE06 single point with band energies (9 atoms, 25 k-points, bands at 4 k-points, spin-polarised): 70 s on 16 vCPUs (Intel Xeon).", "r²SCAN+rVV10 single point with independent-particle optics (9 atoms, 200 k-points, 153 bands, k·p interpolation between the k-points, spin-polarised): 58 s on 16 vCPUs (Intel Xeon).", "r²SCAN+rVV10 single point with independent-particle optics (9 atoms, 200 k-points, 1 k-point for the optics, 25 empty bands, spin-polarised): 83 s on 16 vCPUs (Intel Xeon).", "Together these used 56 vCPU-minutes."]}}